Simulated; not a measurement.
{"formula": "Nb14WIr", "space_group": "Cmmm", "property": "relaxed structure and formation energy", "method": {"name": "r²SCAN", "program": "dft", "known_error": "On alloys and other crystals with few anions or none in our tests, it missed measured formation enthalpies by 0.05 eV per atom and volumes by 1.5% on average. Its competing phases and elements may have used any of our builds. Put on one zero, their energies agreed within 0.13 meV per atom in nine of ten, but about one magnetic run in fifty ended in another state."}, "notes": ["A learned potential took the relaxation's first steps, and DFT finished it. No distortion of lower symmetry was looked for, except any that an order of spins or orbitals brings, so the crystal may be unstable against one.", "The values with spin–orbit coupling rest on a further run, with no atom moved. All the others leave it out.", "The hull is built from a list of measured and predicted phases of these elements, in the same method. Most of those were relaxed by a learned potential and then loosely by DFT, which in a few left the potential's cell as it was.", "In our tests the cohesive energies of 22 transition metals missed by 0.4 eV per atom on average, and a compound carries its elements' errors in proportion.", "The states at the Fermi level are averaged over about 0.1 eV.", "A label such as Nb1 counts that element's sites, in the structure's order.", "The formation energy is relative to bcc Nb, bcc W and fcc Ir.", "Our list of phases has no other structure of this formula, so none was compared."], "structure": {"cell": {"a": 6.515, "b": 9.318, "c": 9.24}, "sites": [["Nb", "2a", 0, 0, 0], ["Nb", "2b", 0.5, 0, 0], ["Nb", "4e", 0.25, 0.25, 0], ["Nb", "4f", 0.25, 0.25, 0.5], ["Nb", "8n", 0, 0.25, 0.2526], ["Nb", "8o", 0.2518, 0, 0.2578], ["W", "2c", 0.5, 0, 0.5], ["Ir", "2d", 0, 0, 0.5]], "relaxed_in": "r²SCAN", "before_relaxation": {"source": "a calculated one from the Alexandria database", "space_group": "Cmmm", "cell": {"a": 6.551, "b": 9.377, "c": 9.253}, "sites": [["Nb", "2a", 0, 0, 0], ["Nb", "2b", 0.5, 0, 0], ["Nb", "4e", 0.25, 0.25, 0], ["Nb", "4f", 0.25, 0.25, 0.5], ["Nb", "8n", 0, 0.2501, 0.2526], ["Nb", "8o", 0.2519, 0, 0.257], ["W", "2c", 0.5, 0, 0.5], ["Ir", "2d", 0, 0, 0.5]]}}, "values": {"formation_energy_eV_per_atom": -0.119, "energy_above_hull_meV_per_atom": 13, "cohesive_energy_eV_per_atom": 6.69, "band_gap_eV": 0.0, "states_at_fermi_level_per_eV_per_atom": 0.96, "unenhanced_sommerfeld_coefficient_mJ_per_K2_per_mol_of_atoms": 2.26, "density_g_per_cm3": 9.93, "volume_Å3_per_atom": 17.53, "magnetic_order": "none", "formation_energy_with_spin_orbit_eV_per_atom": -0.119, "band_gap_with_spin_orbit_eV": 0.0, "states_at_fermi_level_with_spin_orbit_per_eV_per_atom": 0.96, "dimensions_of_bonding": 3, "is_polar": false, "nearest_neighbours_Å": {"Nb–W": 2.76, "Nb–Ir": 2.77, "Nb–Nb": 2.81}, "neighbours": {"Nb1, Nb2 and Nb3": "14 Nb (8 at 2.84 to 2.89 and 6 at 3.26 to 3.33 Å)", "Nb4": "10 Nb (4 at 2.81, 4 at 3.23 and 2 at 3.26 Å), 2 W at 2.84 Å and 2 Ir at 2.84 Å", "Nb5": "12 Nb (8 at 2.81 to 2.85 and 4 at 3.26 to 3.30 Å), 1 Ir at 3.26 Å and 1 W at 3.26 Å", "Nb6": "1 W at 2.76 Å, 1 Ir at 2.77 Å and 12 Nb at 2.84 to 3.33 Å", "W": "12 Nb (4 at 2.76, 4 at 2.84 and 4 at 3.26 Å) and 2 Ir at 3.26 Å", "Ir": "12 Nb (4 at 2.77, 4 at 2.84 and 4 at 3.26 Å) and 2 W at 3.26 Å"}, "lowest_mixture_of_other_formulas": [{"formula": "Nb15Ir", "space_group": "Pm-3m", "share_of_atoms": 0.833, "formation_energy_eV_per_atom": -0.126, "structure_is_from": "our own calculations"}, {"formula": "NbW", "space_group": "Fd-3m", "share_of_atoms": 0.125, "formation_energy_eV_per_atom": -0.058, "structure_is_from": "OQMD"}, {"formula": "Nb3Ir", "space_group": "Pm-3n", "share_of_atoms": 0.042, "formation_energy_eV_per_atom": -0.487, "structure_is_from": "the Materials Project"}], "energy_above_that_mixture_meV_per_atom": 13}, "notes_on_the_results": {"notes": ["No lower state came from starting with parallel or opposed spins."]}, "run_times": {"relaxation_and_ground_state": ["The learned potential PET-MAD, first guess at the structure, which DFT may not use (16 atoms): 13 s on 4 vCPUs (Intel Xeon).", "r²SCAN single point, 4 runs (16 atoms): from 11 s (144 k-points, light settings) to 21 s (128 k-points, light settings) on 4 vCPUs, summing to 61 s.", "r²SCAN single point, 18 runs: from 8 s (16 atoms, 144 k-points, spin-polarised, light settings) to 45 s (32 atoms, 64 k-points, spin-polarised, light settings) on 16 vCPUs, summing to 5.2 min.", "r²SCAN relaxation, 2 runs (16 atoms): 13 s (144 k-points, 6 steps) and 41 s (800 k-points, 5 steps) on 16 vCPUs (AMD EPYC).", "r²SCAN single point with band energies (16 atoms, 144 k-points, bands at 140 k-points): 18 s on 16 vCPUs (AMD EPYC).", "r²SCAN single point with density of states (16 atoms, 108 k-points, 864-point k-mesh for the density of states): 16 s on 16 vCPUs (Intel Xeon).", "r²SCAN+SOC single point with density of states (16 atoms, 108 k-points, 864-point k-mesh for the density of states): 54 s on 16 vCPUs (AMD EPYC).", "Together these used 2.1 vCPU-hours."]}}